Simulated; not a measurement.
{"material": "amorphous Ge₃₇Te₆₃", "nominal_atomic_percent": {"Ge": 37.0, "Te": 63.0}, "how_its_cells_were_made": "A learned potential (a NEP) cooled 6 melts of about 100 atoms (starting temperature 1200 K) at 0.7 to 2.1 K/ps, under 0.3 GPa, and another, PET-MAD, annealed them. VASP, in r²SCAN+rVV10 without spin, then relaxed each glass's atoms and volume at 0 K. The melts were cooled under a load, which was chosen to bring six trial glasses near their measured densities. So fast a quench leaves more disorder than a real glass has, and the composition may really crystallise or unmix.", "cell": "Number 2 of 6. One cell's values scatter about the glass's.", "atoms_in_the_cell": {"Ge": 37, "Te": 63}, "structure": {"method": "A learned potential's quench, last relaxed in r²SCAN+rVV10 by our DFT code.", "cubic_cell_side_angstrom": 14.96, "positions_angstrom": {"Ge": [[2.1, 4.25, 8.59], [3.65, 5.94, 5.5], [9.62, 13.1, 4.03], [12.58, 8.18, 8.43], [14.75, 1.02, 9.4], [14.23, 9.71, 11.7], [7.95, 4.9, 0.73], [2.9, 6.24, 1.64], [0.34, 3.6, 4.93], [11.68, 11.41, 1.51], [14.92, 9.86, 0.43], [6.27, 14.49, 8.28], [14.04, 1.95, 1.67], [5.77, 11.29, 6.28], [2.31, 10.42, 1.03], [11.68, 4.74, 14.85], [4.0, 6.17, 9.31], [7.89, 1.92, 6.18], [2.96, 10.31, 8.83], [6.3, 12.7, 12.27], [7.02, 12.76, 4.68], [5.14, 1.25, 11.75], [6.53, 8.33, 2.94], [13.05, 11.8, 4.87], [9.85, 13.58, 7.58], [5.06, 4.99, 12.64], [5.9, 7.99, 9.83], [8.58, 12.01, 0.39], [10.89, 3.04, 3.54], [3.45, 8.17, 12.66], [7.54, 5.34, 5.22], [14.07, 11.36, 8.35], [14.73, 5.22, 3.15], [2.06, 14.25, 1.04], [11.68, 3.12, 10.89], [12.74, 6.25, 11.47], [11.29, 14.7, 9.9]], "Te": [[7.38, 12.1, 8.3], [14.63, 7.08, 9.9], [2.54, 5.58, 12.64], [13.37, 13.56, 7.04], [9.23, 9.62, 11.62], [2.96, 3.23, 4.77], [14.77, 4.7, 7.19], [4.91, 10.37, 10.5], [5.58, 8.67, 6.46], [11.59, 6.53, 5.73], [8.03, 14.37, 1.5], [2.97, 1.65, 13.26], [5.17, 5.91, 3.23], [5.61, 5.13, 7.24], [9.82, 4.55, 6.53], [12.18, 10.6, 9.95], [14.22, 9.42, 6.63], [9.3, 10.58, 2.47], [6.97, 0.18, 13.25], [0.6, 3.97, 1.04], [2.47, 7.92, 7.87], [10.55, 11.35, 6.04], [14.15, 1.36, 4.22], [10.83, 12.0, 13.97], [3.27, 2.12, 7.38], [6.13, 7.4, 12.52], [8.27, 3.3, 2.82], [6.02, 3.51, 10.73], [10.26, 1.29, 11.95], [3.0, 12.39, 14.46], [8.47, 8.59, 9.21], [12.19, 13.61, 2.89], [12.39, 1.99, 8.58], [1.09, 11.67, 10.07], [8.05, 8.09, 5.26], [9.34, 4.54, 13.55], [2.9, 10.98, 3.5], [5.71, 13.15, 2.43], [14.72, 0.07, 0.03], [1.19, 2.81, 10.63], [1.18, 7.35, 3.46], [14.94, 7.5, 14.18], [12.32, 8.1, 13.33], [13.42, 4.04, 12.79], [14.15, 11.65, 13.69], [12.09, 5.76, 3.04], [6.56, 10.89, 14.28], [3.37, 12.09, 6.95], [8.05, 1.31, 8.86], [8.93, 12.46, 11.53], [0.91, 0.16, 7.18], [3.92, 1.13, 0.85], [8.46, 7.36, 1.27], [10.68, 5.44, 10.11], [1.41, 13.32, 3.43], [11.5, 2.18, 0.95], [13.28, 9.55, 2.41], [5.79, 14.96, 5.71], [13.82, 14.18, 11.0], [3.97, 8.5, 0.47], [5.5, 4.17, 0.1], [4.15, 14.69, 9.82], [10.1, 0.54, 5.53]]}}, "density": {"method": "The volume that VASP's r²SCAN+rVV10 gave after the learned potential's quench.", "known_error": "It was about 4% under the measured density in 32 chalcogenide glasses and films.", "g_per_cm3": 5.32}, "thermal_conductivity": {"method": "Calculated by the harmonic theory of Allen and Feldman, in r²SCAN+rVV10 without spin, by our plane-wave PAW DFT code. That relaxed the cell's atoms again at its volume, to 0.003 eV/Å, and found its force constants by perturbation theory, at 300 eV and Γ. They were interpolated to 4×4×4 wavevectors. The long-ranged forces of the Born charges are left out in this cell, where the filled and empty levels at that k-point, which may be a defect's, lie within 0.5 eV, and the levels there are smeared by 0.05 eV. A mode's diffusivity sums its couplings to the others by the heat flux, and we gave that sum's delta function a Gaussian's standard deviation of 0.3 meV, which is four spacings of the lower half of the modes. The modes have Bose–Einstein statistics, and the structure is frozen at every temperature. Anharmonicity, the long free paths of sound waves, any electrons' heat and a film's interfaces are left out.", "known_error": "It usually reads low, and it failed its check on changes. For about 35 chalcogenide glasses and films at room temperature, it gave a median of about 0.75 of the measured value, and 0.6 to 1.15 for eight in ten. Most bulk selenides read about 0.7, as did Ge₂Sb₂Te₅, the best-measured film, while one laboratory's films and two Te-rich glasses mostly read high. It followed the changes among bulk Ge–Ga–Se glasses, but among like tellurides it did worse than assuming none. Other temperatures are unchecked, and many such glasses soften or crystallise below 600 K.", "at_300_k_w_per_m_k": 0.132, "along_x_y_and_z_at_300_k_w_per_m_k": [0.134, 0.134, 0.129], "by_temperature_w_per_m_k": {"100 K": 0.124, "150 K": 0.129, "200 K": 0.131, "250 K": 0.132, "300 K": 0.132, "400 K": 0.133, "500 K": 0.133, "600 K": 0.133}}, "notes_on_the_results": {"remarks": ["2 of the 6 melts showed Bragg peaks at first, and ended amorphous only when cooled again, faster."]}, "run_times": ["r²SCAN+rVV10 relaxation, perturbation theory and Allen–Feldman sums in our DFT code (100 atoms): 2,850 s on 16 vCPUs (AMD EPYC)."]}